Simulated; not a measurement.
{"step": "Si3H8* + I* → SiH3SiH2SiH2* + HI*", "covered_by": "I*, 7 in the cell, or 5.6 a nm²", "face": "tetragonal MoSi₂(112)", "about": "Part of a network of reactions for the thermal atomic layer deposition of MoSi2 on itself. The slab was cut from the crystal at rev-vdW-DF2's lattice (a = 3.215, c = 7.867 Å), and is 8.3 Å thick, with its lowest 57% of atoms held and Si outermost. In rev-vdW-DF2 it had the lowest surface energy of 19 endings of 9 low-index faces that aren't polar, each in its smallest cell, at chemical potentials midway between those of the film's equilibria with its two neighbouring solids. In rev-vdW-DF2's tests of this slab with Cl, CO and an adatom, a finer k-mesh than the energies' moved an energy of adsorption by up to 0.02 eV (1.8%), a wider cell (where the site was the same) by 0.03 eV (2.3%), and more held layers by 0.09 eV (7.4%), where the percentages are of those energies' mean size. Its outer atoms shift off their symmetric places, in patterns that lie within 0.02 eV a cell of one another. The film is taken to be this form of the crystal, though it may grow in another, or be amorphous.", "method": "Plane-wave PAW DFT in our DFT code. rev-vdW-DF2 made the structures and vibrations, from starts that learned potentials proposed, and r²SCAN+rVV10, optB88-vdW and RPBE are single points on those structures. optB88-vdW is close kin to rev-vdW-DF2, so their agreement shows little. RPBE has no dispersion, so it binds large fragments too weakly, to the slab and to each other. A star marks what is adsorbed. Energies are electronic, with no zero-point energy unless they say so. PET-MAD ran with D3 dispersion. The slab is Mo24Si60, with its lowest 48 atoms held, in a cell of 1.24 nm² by 30 Å, with a dipole correction. Its k-mesh is 2×2 shifted for structures and 3×3 for energies, which are extrapolated from a Gaussian smearing of 0.2 eV. Each energy had a search for lower electronic states. rev-vdW-DF2's also tested for a magnet, and the other methods have spin only where it found one. In a bond or a structure the slab's atoms are marked (s) and the layer's (l), and z is from the slab's highest atom under the layer alone. Atoms count as bonded within 1.22 times the sum of their covalent radii plus 0.1 Å, and hollows of different stacking aren't told apart. Wavenumbers are with the slab held still, so by the reduced mass the stretch of a bond to one of its atoms is too low, by up to about half where that atom is much the lighter. The layer is held still too, so the stretch of a heavy atom's bond to one of its light atoms can be several times too low. The layer's copies are spectators, and whatever the equation names is added to them. Every structure has that same count, which stay whole on the slab but are arranged anew, and its energy is taken against the layer alone, as its own search arranged it, which needn't be the lowest way. What is added can squeeze the spectators into the rest of a small cell, which can cost more than on a wide face at this coverage. Only a metal atom that is added, bare or in a complex, may bond to spectators, and not if one of its ligands is their like. Any other bond to one counts as another species, and so as another step. Whether such a layer would form, or last at a process's temperature, isn't tested here. Each reactant and product is at its lowest found, in a cell of its own with the whole layer. But Si3H8* was sought by landing the free molecule, so a lower form may lie behind a barrier. A path may pass through such a form, and the values still count from the given one.", "the_layer_alone_in_rev-vdW-DF2": {"copies_by_their_bonds": {"I to 1 Si": 6, "I to 1 Mo and 2 Si": 1}, "it_rebuilds_the_face": "It moves atoms of the slab by up to about 1.0 Å."}, "search": "The learned potential PET-MAD began 18 scans and 40 guesses with the bonds half made, tried tops in 64 further arrangements of the spectators, and refined the lowest. Another search began from a low pose of Si3H8* that DFT had relaxed. DFT tried only the lowest few paths, and a lower one may exist. Moves between sites, of the spectators too, are taken to be faster than the step.", "known_errors": ["Against 15 barriers of small molecules on Ru, Rh, Ir and NiAl, derived from measurements (three are those of functionals that match molecular beams, one of them RPBE), the mean absolute error was 0.41 eV (46% of the mean size) in rev-vdW-DF2, 0.50 (55%) in r²SCAN+rVV10, 0.35 (39%) in optB88-vdW and 0.16 (18%) in RPBE. On average rev-vdW-DF2 put the 7 from the gas 0.56 eV (77%) too low, the 5 splittings on the surface 0.29 eV (31%) too low and the 3 recombinations 0.28 eV (22%) too high. In rev-vdW-DF2, 29 differences between them of over 0.2 eV (0.87 on average) were 58% off, and 86% had the right sign. So rev-vdW-DF2 missed our pass mark (0.2 eV and 25%, with differences under 50% off and 85% right in sign). RPBE met it. Trends between faces are barely tested. No measured case had a halogen, a precursor or a large ligand, or was on Mo or a silicide.", "That check is of clean faces. Among spectators only two values were checked, water's binding among O on Ru and CO's barrier to burning among O on Rh (with 0.44 of a layer, against the measured 0.5), and the mean absolute error was 0.18 eV (20% of the mean size) in rev-vdW-DF2, 0.33 (37%) in r²SCAN+rVV10, 0.18 (21%) in optB88-vdW and 0.27 (30%) in RPBE. These are too few for a pass.", "A lower arrangement may exist. A fragment that is no step's reactant has seldom had such a start.", "Of 161 random states and tops on covered faces, a search twice as long from another seed found one lower by over 0.1 eV for 29 (18%), by 1.12 eV at most, and only a higher one for 25. It found one for 1 of the 2 that had none.", "In 14 random cases with no spin in the narrower cells, VASP's r²SCAN+rVV10 gave the saddles' heights over their two ends within 0.008 eV of this program's on average (1.0% of their mean size), and 0.04 eV at worst."], "outcome": "The top is a saddle that was converged on DFT's forces, with a negative curvature along its mode. DFT relaxations from its two sides gave the structures before and after it. Those could stop at 0.05 eV/Å, so either may be a shelf and no true minimum.", "top_above_the_reactants_eV": {"covered": {"rev-vdW-DF2": 1.37, "r²SCAN+rVV10": 1.5, "optB88-vdW": 1.48, "RPBE": 1.89, "range": "0.52 eV, 33% of their mean size (0.13 eV without RPBE)"}, "clean": {"rev-vdW-DF2": 1.14, "r²SCAN+rVV10": 1.19, "optB88-vdW": 1.23, "RPBE": 1.31}}, "top_above_the_products_eV": {"covered": {"rev-vdW-DF2": 0.83, "r²SCAN+rVV10": 0.92, "optB88-vdW": 0.92, "RPBE": 1.12, "range": "0.29 eV, 31% of their mean size (0.09 eV without RPBE)"}, "clean": {"rev-vdW-DF2": 0.51, "r²SCAN+rVV10": 0.54, "optB88-vdW": 0.56, "RPBE": 0.63}}, "reaction_energy_eV": {"clean": {"rev-vdW-DF2": 0.62, "r²SCAN+rVV10": 0.65, "optB88-vdW": 0.67, "RPBE": 0.68}}, "rise_of_the_top_from_the_clean_face_eV": {"rev-vdW-DF2": 1.36, "r²SCAN+rVV10": 1.4, "optB88-vdW": 1.35, "RPBE": 2.39, "range": "1.04 eV, 64% of their mean size (0.05 eV without RPBE)", "signs": "agree"}, "rates": {"about": "By transition-state theory, at kT/h over the highest in free energy of the top and the two sides, with no tunnelling, diffusion or count of equivalent paths. Where two fragments meet, a constant is per site, and is to be multiplied by both coverages. The adsorbate's atoms vibrate harmonically on a rigid slab, with imaginary modes and those under 50 cm⁻¹ raised to that, which understates the entropy of what is loosely bound. They leave out the layer's own vibrations and the entropy of its arrangements.", "°C": [200, 300, 400]}, "in_rev-vdW-DF2": {"apart": {"Si3H8*": "it lies clear of the slab", "I*": "I to 1 Mo and 1 Si", "HI*": "it lies clear of the slab", "SiH3SiH2SiH2*": "Si to 1 Si"}, "along_the_path": {"before": {"eV_against_the_top_on_the_structures_mesh": -0.39, "parting_Si8–H10_Å": 1.57, "forming_H10–I12_Å": 2.9, "bonded": "H to 1 Si; I to 1 Si"}, "top": {"eV_against_the_top_on_the_structures_mesh": 0.0, "parting_Si8–H10_Å": 1.76, "forming_H10–I12_Å": 1.98, "bonded": "Si to 1 Si; I to 1 Si"}, "after": {"eV_against_the_top_on_the_structures_mesh": -0.13, "parting_Si8–H10_Å": 2.24, "forming_H10–I12_Å": 1.68, "bonded": "Si to 1 Si"}}, "at_the_top": {"bonds_to_the_slab_Å": {"Si8–Si(s)": [2.56], "I12–Si(s)": [2.95]}, "own_bonds_Å": {"Si1–H2": 1.5, "Si1–H3": 1.49, "Si1–H4": 1.49, "Si1–Si5": 2.35, "Si5–H6": 1.5, "Si5–H7": 1.5, "Si5–Si8": 2.36, "Si8–H9": 1.5, "Si8–H10": 1.76, "Si8–H11": 1.5, "H10–I12": 1.98}, "bader_charge_e": -0.19, "bader_charges_e": {"Si1": 2.01, "Si5": 1.27, "Si8": 1.42, "I12": -0.22}, "work_function_eV": {"the_layer_alone": 5.22, "with_it": 5.01}, "wavenumbers_cm-1": "398i 34 42 56 66 68 84 109 132 199 203 229 322 371 410 459 488 492 588 642 659 698 728 837 846 886 907 918 920 2096 2101 2119 2128 2133 2162 2174", "to_the_nearest_spectators_Å": ["I12–I(l) 3.59", "H9–I(l) 3.68", "Si8–I(l) 3.73"], "structure_Å": "Si1 0.00 0.00 5.55; H2 0.24 -0.44 6.96; H3 -0.98 1.12 5.55; H4 1.30 0.45 4.97; Si5 -0.86 -1.89 4.45; H6 0.12 -3.02 4.59; H7 -2.10 -2.30 5.18; Si8 -1.57 -1.92 2.19; H9 -3.03 -1.58 2.10; H10 -0.87 -0.40 1.62; H11 -1.37 -3.36 1.83; I12 -0.45 1.45 2.17; Si(s) -0.96 -1.43 -0.24; Si(s) -0.10 2.14 -0.67; I(l) 1.13 4.66 2.39; I(l) -6.71 -1.61 2.22; I(l) 2.15 -1.68 2.20"}}, "doubts": ["Some of these results are doubtful; see the notes after them."], "notes_on_the_results": {"doubts": ["Si3H8*, with the layer, moves an atom of the slab by about 1.0 Å, so it doesn't simply lie on the face as that was cut.", "I*, with the layer, moves an atom of the slab by about 0.89 Å, so it doesn't simply lie on the face as that was cut.", "HI*, with the layer, moves an atom of the slab by about 0.99 Å, so it doesn't simply lie on the face as that was cut.", "In rev-vdW-DF2 4 of 5 starts of HI* on the clean face didn't stay as they were. The lowest of those became H* + I*, 1.69 eV below the given state, which may be short-lived.", "SiH3SiH2SiH2*, with the layer, moves an atom of the slab by about 0.93 Å, so it doesn't simply lie on the face as that was cut.", "The top, with the layer, moves an atom of the slab by about 0.97 Å, so it doesn't simply lie on the face as that was cut."]}, "run_times": ["a search for a fragment's layers with the learned potential PET-MAD (102 atoms): 2,400 s on 16 vCPUs (AMD EPYC).", "anneals by molecular dynamics, and relaxations with a learned potential, and not DFT (91 atoms): 99 s on one shared H100.", "relaxations with a learned potential, and not DFT (91 atoms): 2 s on one shared H100.", "rev-vdW-DF2 relaxation of a slab in our DFT code, 5 runs (91 atoms): 70 to 114 s each on 16 vCPUs (AMD EPYC).", "rev-vdW-DF2 single point on a slab in our DFT code, with a search for lower electronic states, 4 runs (91 to 103 atoms): 71 to 595 s each on 16 vCPUs (AMD EPYC, Intel Xeon).", "a search for a fragment's poses with the learned potential PET-MAD (95 atoms): 628 s on 16 vCPUs (AMD EPYC).", "a search for a step's saddles with the learned potential PET-MAD, 3 runs (96 to 103 atoms): 2,416 to 4,723 s each on 16 vCPUs (AMD EPYC, Intel Xeon).", "a search for a fragment's poses among spectators with the learned potential PET-MAD (102 atoms): 953 s on 16 vCPUs (Intel Xeon).", "rev-vdW-DF2 search for a saddle and its ends in our DFT code, with the learned potential PET-MAD choosing the steps, 2 runs (103 atoms): 711 to 978 s each on 16 vCPUs (AMD EPYC).", "r²SCAN+rVV10 single point on a slab in our DFT code, with a search for lower electronic states, 2 runs (91 to 103 atoms): 212 to 283 s each on 16 vCPUs (Intel Xeon).", "optB88-vdW single point on a slab in our DFT code, with a search for lower electronic states, 2 runs (91 to 103 atoms): 59 to 146 s each on 16 vCPUs (AMD EPYC, Intel Xeon).", "RPBE single point on a slab in our DFT code, with a search for lower electronic states, 2 runs (91 to 103 atoms): 47 to 129 s each on 16 vCPUs (AMD EPYC, Intel Xeon).", "rev-vdW-DF2 force constants of an adsorbate by finite differences in our DFT code, 2 runs (103 atoms): 538 to 1,079 s each on 16 vCPUs (AMD EPYC, Intel Xeon)."]}